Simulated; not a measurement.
{"formula": "KCmMo2O8", "space_group": "I-4", "property": "refractive index and optical absorption", "method": {"name": "r²SCAN by independent particles, moved to HSE06's gap, without excitons, local fields, phonons or spin–orbit coupling", "program": "dft", "known_error": "We have no test on magnets, and in our tests on 54 other crystals with direct gaps over 1.2 eV, it missed the refractive index measured below the gap by 3% on average."}, "notes": ["In a magnet one shift for all transitions is crude, and those within an ion's own shell, which colour many such crystals, are missing. If p, d or f levels of Cm form a band edge, spin–orbit coupling mixes them, which can brighten a weak or forbidden transition, though not one that parity forbids. r²SCAN misplaces the f levels of Cm, so the transitions from or to them are unreliable.", "Spin–orbit coupling, which is left out, narrows the band gap by an estimated 0.52 eV, and may move the onsets by as much.", "The onsets share the error of HSE06's gap. We have no test on such magnets, and in our tests on four magnetic dioxides of actinides HSE06 missed the measured gap by 0.3 eV on average.", "The remaining notes are on the crystal's structure and ground state.", "Nearly all the compounds of Cm from which the hull is built are copies of like elements' compounds, so a missing competing phase is likelier than usual.", "In a wide-gap oxide of Ti, V, Nb, Ta, Mo or W, the gap in r²SCAN is typically 0 to 15% below the measured edge of absorption, by our tests.", "With spin–orbit coupling a gap in r²SCAN is usually too narrow, so it needn't be nearer the real one than the gap without.", "r²SCAN can choose the wrong magnetic order, or give one to a crystal that really has none."], "caution": "Some of these results are doubtful; see the notes after them.", "structure": {"cell": {"a": 5.37, "c": 11.821}, "sites": [["K", "2a", 0, 0, 0], ["Cm", "2c", 0, 0.5, 0.25], ["Mo", "2b", 0, 0, 0.5], ["Mo", "2d", 0, 0.5, 0.75], ["O", "8g", 0.1252, 0.2386, 0.4128], ["O", "8g", 0.1587, 0.7355, 0.8266]], "relaxed_in": "r²SCAN", "starting_structure": "a guess, made by putting other elements into another crystal's structure, with its cell estimated from like compounds, by learned potentials and a fit to DFT's volumes"}, "values": {"refractive_index_at_long_wavelengths": 2.06, "electronic_permittivity": 4.24, "refractive_index_at_589_nm": 2.11, "refractive_index_at_589_nm_by_polarisation": {"across c": 2.13, "along c": 2.07}, "birefringence_at_long_wavelengths": 0.057, "birefringence_at_589_nm": 0.062, "abbe_number": 29, "onset_of_direct_absorption_at_1_per_μm_eV": 4.94, "onset_above_band_gap_eV": 0.21, "onset_of_direct_absorption_at_10_per_μm_eV": 5.2, "direct_absorption_at_589_nm_per_μm": 0, "efficiency_of_an_ideal_solar_cell_0.5_μm_thick_by_direct_absorption_percent": 0.0}, "ground_state": {"method": "r²SCAN", "program": "dft", "energy_above_hull_meV_per_atom": 10, "magnetic_order": "antiferromagnetic"}, "notes_on_the_results": {"notes": ["Every transition is moved up by 1.30 eV, which makes the least direct gap 4.81 eV, as in HSE06. The band gap in HSE06 is 4.73 eV, and without phonons nothing is absorbed between the two.", "The transition across r²SCAN's least direct gap is weak: its Kane energy 2|p|²/m is 0.04 eV, as a mean over polarisations (0.00 across c and 0.13 along c). The first transition at that point whose mean Kane energy is 1 eV or more lies 0.84 eV higher.", "The polarisations' onsets lie close together: their spread, from where one reaches 1 per μm to where all do, is 0.05 eV.", "Up to 12 eV, the mean ε₂, smoothed by 0.1 eV, has peaks of 5.9 at 6.0 eV and 6.3 at 9.7 eV.", "The order of its spins splits polarisations that the given structure makes alike, so the spread of the onsets is unsure, and the birefringence may owe something to that order.", "The remaining notes are on the crystal's structure and ground state.", "The crystal lies 10 meV per atom above another structure of this formula, one built by analogy with a form of KSmMo₂O₈, in space group Pbcn."]}, "run_times": {"this_property": ["HSE06 single point with band energies (24 atoms, 3×3×3 k-mesh, bands at 6 k-points, spin-polarised): 6.7 min on 16 vCPUs (Intel Xeon).", "r²SCAN single point with independent-particle optics, 2 runs (24 atoms, 128 k-points, spin-polarised): 95 s (1 k-point for the optics, 86 empty bands) and 24 min (117 empty bands, k·p interpolation between the k-points) on 16 vCPUs (Intel Xeon).", "Together these used 8.7 vCPU-hours."]}}